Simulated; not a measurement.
{"formula": "BaTa2O6", "space_group": "P-31m", "property": "point defect", "of": {"defect": "interstitial H"}, "method": {"name": "HSE06 supercell at one k-point, with the atoms held where r²SCAN left them after a search in PBEsol, and corrected for its size", "program": "VASP 6.6.1, with our DFT code for the band gap and the permittivities, and pydefect 0.10.1 for the correction", "known_error": "Hydrogen's levels were 0.09 eV from measured ones on average in eight semiconductors, though in wide gaps it came out deep where a shallow state is also seen."}, "notes": ["Charges from +1 to −1 were calculated, in a supercell of 72 atoms whose images lie 10.7 Å apart. There, at one mean-value k-point, away from Γ, VASP relaxed ten defect structures with PBEsol, and then, with r²SCAN, the best at each charge that the defect held. A relaxation stops, often at its first step in the second functional, once it is predicted to gain under 4 meV more in the first or 8 meV in the second, and that gain is counted. One that runs out of steps may have up to 50 meV left. The size correction (after Kumagai and Oba) uses a static permittivity of 9.5 to 18.3 by axis.", "Only its likeliest places were calculated, so a lower one may have been missed. Only the nearest neighbours are listed, so longer bonds may be left out.", "In such a compound of Ta, HSE06's gap may be too wide as well as too narrow, and the levels' depths err with it.", "The remaining notes are on the crystal's structure and ground state.", "In a wide-gap oxide of Ti, V, Nb, Ta, Mo or W, the gap in r²SCAN is typically 0 to 15% below the measured edge of absorption, by our tests."], "structure": {"cell": {"a": 5.351, "c": 5.679}, "sites": [["Ba", "1a", 0, 0, 0], ["Ta", "2d", "1/3", "2/3", 0.5], ["O", "6k", 0.3953, 0, 0.303]], "relaxed_in": "r²SCAN", "starting_structure": "a calculated one from the Alexandria database"}, "values": {"host_band_gap_eV": 5.93, "stable_charges": [1, -1], "transition_levels": [{"charges": "+1/-1", "above_valence_band_eV": 4.22, "below_conduction_band_eV": 1.71}]}, "ground_state": {"method": "r²SCAN", "program": "our DFT code", "energy_above_hull_meV_per_atom": 17, "magnetic_order": "none"}, "notes_on_the_results": {"notes": ["VASP then ran HSE06 on four of the defect's structures and on the perfect cell, with the atoms held. Those are the states that were stable in r²SCAN or might become so, and the hybrid hasn't tested any other charge. The valence-band top is the perfect cell's highest level, moved by r²SCAN's step from its k-point to the true top, and the gap of 5.9 eV is HSE06's by our DFT code. These values leave out spin–orbit coupling, which narrows the ground state's gap by 0.05 eV.", "As the Fermi level rises through the gap, the defect's charge goes from +1 to −1. (+1/−1) lies 4.22 eV above the valence-band top and 1.71 eV below the conduction-band bottom. It takes more than one electron at once (negative U), and there the charge 0 lies 0.69 eV higher.", "Counting from the valence-band top, the study from r²SCAN's energies, in the same gap, has (+1/−1) at 4.06 eV.", "At a charge of +1, it has 1 O at 0.98 Å. At a charge of −1, it has 2 Ta at 2.00 Å, 4 O at 2.14 to 2.34 Å and 1 Ba at 2.86 Å, and one O atom has moved 0.9 Å away from it.", "The remaining notes are on the crystal's structure and ground state.", "The crystal lies 17 meV per atom above another structure of this formula, one built by analogy with a form of BaNb₂O₆, in space group Pbam."]}, "run_times": {"this_property": ["Our DFT code, r²SCAN single point (9 atoms, 81 k-points): 4 s on 4 vCPUs (AMD EPYC 9R45).", "Our DFT code, HSE06 single point with band energies (9 atoms, 4×4×4 k-mesh, bands at 5 k-points): 67 s on 16 vCPUs (Intel Xeon).", "Our DFT code, r²SCAN single point with band energies (9 atoms, 180 k-points, bands at 4 k-points): 8 s on 4 vCPUs (Intel Xeon 6975P-C).", "Our DFT code, r²SCAN DFPT Γ-point phonons, permittivity and Born charges with their ground state (9 atoms, 81 k-points, further k-points of its own for the field's response): 13 s on 16 vCPUs (AMD EPYC).", "pydefect, finite-size charge corrections, 19 runs: 2 to 5 s each on 4 vCPUs, summing to 57 s.", "Its runs, timed or not, include those on the perfect crystal, and the semilocal search for the defect's structures."]}}